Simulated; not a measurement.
{"series": "The resistivity of foreign atoms between the sites of Al2Y", "what_changes": "the foreign element", "about": "These values are gathered from the members' own records, and the series may have further members that aren't given here. A pair of members is compared in the methods that have both. The methods disagree on it if two put it in opposite orders, each by more than any stated margin, and it's otherwise too close to tell if one is within that margin. Signs are counted likewise. A percentage is null where the mean size is within the margin. Agreement between methods doesn't show that they're right.", "quantities": [{"quantity": "the added resistivity in the dilute limit, in µΩ·cm per at.%, as a mean over directions", "methods_and_checks": ["The cold residual resistivity of a lone relaxed defect, by plane-wave PAW DFT, with no spin–orbit coupling. This method passed its lab check on elemental metals. The main method differed from the measured residual resistivities of 67 solutes and vacancies, in 12 elemental metals, by 30% on average, where our limit for passing is 35%. The 6 vacancies were off by a factor of 1.6 on average (5 too high), and the 12 solutes in cobalt by a factor of 1.6 on average (11 too low). The worst was a magnetic solute, too low by a factor of 4.9 in r²SCAN, but within a quarter in three other functionals. The main method differed from 6 less certain values, among them Ru's only two, by a factor of 2.3 on average. We found no measurement for Rh, Ir or a compound."], "members": [{"member": "N", "r²SCAN": 32.1, "PBEsol": 31.0, "RPBE": 30.8, "LAK": 33.1}, {"member": "O", "r²SCAN": 32.5, "PBEsol": 32.0, "RPBE": 31.4, "LAK": 33.4}, {"member": "Cl", "r²SCAN": 41.3, "PBEsol": 43.0, "RPBE": 40.9, "LAK": 40.2}], "agreement": {"margin": 0.1, "all methods": {"on_each_member's_sign": {"agree": 3, "disagree": 0}, "on_each_pair's_order": {"agree": 3, "disagree": 0}}, "PBEsol against r²SCAN": {"on_each_member's_sign": {"agree": 3, "disagree": 0}, "on_each_pair's_order": {"agree": 3, "disagree": 0}, "mean_difference": 0.0333, "mean_absolute_difference_as_percent_of_the_mean_size": 3.1, "mean_absolute_difference_in_changes_between_members_as_percent_of_their_mean_size": 30.4}, "RPBE against r²SCAN": {"on_each_member's_sign": {"agree": 3, "disagree": 0}, "on_each_pair's_order": {"agree": 3, "disagree": 0}, "mean_difference": -0.933, "mean_absolute_difference_as_percent_of_the_mean_size": 2.6, "mean_absolute_difference_in_changes_between_members_as_percent_of_their_mean_size": 9.8}, "LAK against r²SCAN": {"on_each_member's_sign": {"agree": 3, "disagree": 0}, "on_each_pair's_order": {"agree": 3, "disagree": 0}, "mean_difference": 0.267, "mean_absolute_difference_as_percent_of_the_mean_size": 2.8, "mean_absolute_difference_in_changes_between_members_as_percent_of_their_mean_size": 22.8}}}]}